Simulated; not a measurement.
{"property": "core-level binding energies and their shifts (XPS)", "surface": "bare CoSi₂(111), ending in a Si–Co–Si trilayer", "species": "WCl5 (tungsten pentachloride), adsorbed whole. Its W is bonded to 1 Co and 2 Si of the surface; 3 of its Cl are each bonded to 1 Si of the surface.", "structure_from": "r²SCAN+rVV10 in our DFT code relaxed it, after a search with a learned potential. It's the lowest structure found in which the adsorbate stays whole, but the search also met a lower product of a reaction. In that functional it lies at -2.41 eV from the clean slab and the free adsorbate.", "series": ["Core levels after adsorption of compounds of W on bare CoSi₂(111), ending in a Si–Co–Si trilayer, changing the ligands", "Core levels after adsorption of the compounds MCl5 on bare CoSi₂(111), ending in a Si–Co–Si trilayer, changing the central atom M", "Core levels after adsorption of WCl5 on bare silicides and aluminides, changing the compound"], "slab": "The slab was cut from the bulk crystal, with 3 Si–Co–Si trilayers. The lowest is held at the bulk's places. Here its cell has 54 Si, 27 Co, W and 5 Cl in all, on 1.10 nm², which makes 0.91 of the added species per nm².", "definition": "A binding energy is the energy that takes one electron out of that atom's core shell, with the other electrons relaxed and the nuclei held, as in the main line of an X-ray photoelectron spectrum (XPS). It counts from the Fermi level. For a shift from a gas, the clean face's work function is added. A shift is this line less the other, so that a positive one is a higher binding energy. Its initial-state part is the change in the depth of the shell's Kohn–Sham level without a hole, and its final-state part is the rest, which is negative where the hole is better screened. Satellites, multiplets and vibrations are left out.", "method": "Plane-wave PAW DFT in VASP 6.6.1, in r²SCAN, RPBE and PBEsol, all on that one structure, with a cutoff of 450 eV, real-space projectors, Gaussian smearing of 0.15 eV, a shifted 3×3 mesh, and the Coulomb kernel cut off across the vacuum. The PAW files are Si_GW, Co, W_sv_GW and Cl_GW. Each energy is the difference of two self-consistent total energies, with and without the hole (ΔSCF). The hole is spherical and has no spin, and the rest of the core is frozen. The runs are spin-polarised, with a free moment. The electron goes to the Fermi level. Our own classical correction, for a charge and its mirror image with the calculated dipole, takes out the repulsion of the hole's periodic images. Where a run lost the species' moment, it was started again with a moment held at first and then freed, and the lower state is used, unless that start failed or strongly magnetised the slab. Charges are Bader's, from critic2, and count the hole's own. They're only a rough guide to a shift, since a hole makes its atom's basin swell, and the border between two atoms of one element moves easily. So a species' gain of Bader electrons overstates what the hole draws from the slab, most of all where its atom is bonded to the surface. A bond here is a distance within about 0.4 Å of the sum of two covalent radii.", "scale": "The calculation gives only differences, so each functional is made to match one measured line of each element, which no shift depends on: W 4f7/2 at 31.4 eV from the Fermi level in tungsten (as given by the X-Ray Data Booklet); Cl 2p3/2 at 207.39 eV in HCl gas (as given by Beach, 1985); Si 2p3/2 at 107.1 eV in SiH4 gas (our estimate from the 107.3 eV that Ozaki et al., 2016 give for Si 2p, which we take for the doublet's centre); Co 2p3/2 at 778.06 eV from the Fermi level in CoTe₂ (as given by Shelke et al., 2025).", "known_errors": "Our lab check was on faces of metals, clean and with atoms or small molecules. r²SCAN missed 19 measured shifts of the substrate's own top atoms by 0.07 eV on average, or 20% of their mean size (RPBE by 0.06 eV and PBEsol by 0.06 eV), and by 0.1 at most, and had the right sign in 15 of the 15 of 0.2 eV or more. It missed 34 binding energies by 0.20 eV on average, or 0.05% (RPBE by 0.26 eV and PBEsol by 0.27 eV), and by 0.7 at most. In a change of those from one species or surface to another it missed by 0.29 eV, or 23% of the changes' mean size. That met our own marks. It had no case like this one, with such a species on this sort of substrate, so these values' errors may be larger. A transition metal's own line in a compound is less sure: r²SCAN missed 6 measured shifts of Ti, Cr, Fe and Co between gases by 0.45 eV on average, or 18% (HSE06 by 0.30 eV). The scale of W and Co is set in a metallic crystal, and carries over to other materials less well. On such scales r²SCAN's binding energies of gases were off from measurements by -0.1 to +0.1 eV for Sn, -1.2 to -0.3 eV for Ti, -1.1 to -0.3 eV for Cr, +0.3 to +0.4 eV for Fe and +0.2 to +0.9 eV for Co (at most 0.3%), and no other element was tested. A distance between such a line and another element's has that error too, and shifts between like compounds should be surer. On the molecules by which we chose the PAW files, r²SCAN's shifts differed on average from those of all-electron PySCF, whose whole core relaxes, by 0.07 eV for W (1%; 4 molecules; 0.03 eV in the final-state part alone), 0.09 eV for Cl (3%; 7 molecules; 0.03 eV in the final-state part alone), 0.18 eV for Si (7%; 6 molecules; 0.11 eV in the final-state part alone) and 0.04 eV for Co (5%; 2 molecules; 0.17 eV in the final-state part alone). In tests on Al, Cu or Ru, a line moved by 0.02 eV on average and 0.07 at most with the holes twice as far apart, at the same coverage (6 holes, in PBEsol); by 0.01 eV on average and 0.02 at most with a finer k-mesh (6 holes, in PBEsol); by 0.04 eV on average and 0.14 at most with a cutoff of 600 eV and exact projectors (6 holes, in r²SCAN). At the top of a tall species the holes' distance moved one by 0.11 eV. No thicker slab of a metal was tested. No shift of a surface species from a free molecule was checked against measurements, and such a one also has the error of the face's vacuum level. The lines are for this coverage, and include the field of the species in the other cells. In three PBEsol tests outside metals, a quarter of the coverage moved a line by 0.14 to 0.37 eV, or 14 to 27% of the species' change to the vacuum level. A line also depends on its structure: bonds 0.02 Å shorter moved one molecule's Hf 4f by 0.22 eV.", "substrate": {"about": "Its own lines are of a hole in a supercell of 81 atoms of the bulk crystal, at the slab's calculated lattice. The scales' crystals have lattices of their own, so even a pure metal's line can differ a little from the one that sets its scale.", "binding_energy_eV": {"Co 2p3/2": {"r²SCAN": 778.54, "RPBE": 778.61, "PBEsol": 778.59}, "Si 2p3/2": {"r²SCAN": 99.39, "RPBE": 99.5, "PBEsol": 99.58}}, "clean_face's_work_function_eV": {"r²SCAN": 5.29, "RPBE": 5.06, "PBEsol": 5.2}, "work_function_with_the_species_in_r²SCAN_eV": 5.6}, "lines": [{"line": "W 4f7/2", "atom": "W1", "which_is": "W in WCl5, bonded to 5 Cl, and to Co and 2 Si of the surface", "atoms_like_it_with_itself": 1, "bond_lengths_ang": {"Cl": [2.3, 2.36, 2.45, 2.45, 2.58], "surface Co": [2.44], "surface Si": [2.87, 2.87]}, "height_over_the_clean_face's_outermost_heavy_atom_ang": 2.0, "doubt": "The atom has a moment, so its measured line is split by the hole's spin, and this is only about the mean of those parts.", "binding_energy_eV": {"r²SCAN": 32.23, "RPBE": 32.2, "PBEsol": 32.15}, "shifts": [{"from": "free WF6's W bonded to 6 F", "eV": {"r²SCAN": -8.34, "RPBE": -7.92, "PBEsol": -7.83}, "initial-state_part_in_r²SCAN_eV": -3.87, "final-state_part_in_r²SCAN_eV": -4.47}], "in_r²SCAN": {"bader_charge_without_and_with_the_hole_e": [1.69, 1.28], "species'_gain_of_bader_electrons_with_the_hole": 1.19, "moment_without_and_with_the_hole_muB": [1.03, 1.53], "correction_for_the_hole's_images_already_included_eV": 0.0}}, {"line": "Cl 2p3/2", "atom": "Cl2", "which_is": "Cl in WCl5, bonded to W, and to Si of the surface", "atoms_like_it_with_itself": 3, "bond_lengths_ang": {"W": [2.45], "surface Si": [2.27]}, "height_over_the_clean_face's_outermost_heavy_atom_ang": 2.1, "binding_energy_eV": {"r²SCAN": 198.94, "RPBE": 198.98, "PBEsol": 199.02}, "shifts": [{"from": "free HCl's Cl bonded to H", "eV": {"r²SCAN": -3.16, "RPBE": -3.36, "PBEsol": -3.17}, "initial-state_part_in_r²SCAN_eV": 1.14, "final-state_part_in_r²SCAN_eV": -4.3}], "in_r²SCAN": {"bader_charge_without_and_with_the_hole_e": [-0.63, -0.06], "species'_gain_of_bader_electrons_with_the_hole": 0.61, "range_of_the_like_atoms'_initial-state_shifts_from_this_one_eV": [-0.07, 0.0], "correction_for_the_hole's_images_already_included_eV": -0.01}}, {"line": "Cl 2p3/2", "atom": "Cl3", "which_is": "Cl in WCl5, bonded to W", "atoms_like_it_with_itself": 1, "bond_lengths_ang": {"W": [2.36]}, "height_over_the_clean_face's_outermost_heavy_atom_ang": 4.3, "doubt": "The hole draws much of an electron from the slab, although it lies over 4 Å above the surface. That state may be weak in a spectrum, whose main line would then lie higher.", "binding_energy_eV": {"r²SCAN": 197.37, "RPBE": 197.52, "PBEsol": 197.57}, "shifts": [{"from": "free HCl's Cl bonded to H", "eV": {"r²SCAN": -4.72, "RPBE": -4.81, "PBEsol": -4.62}, "initial-state_part_in_r²SCAN_eV": -0.68, "final-state_part_in_r²SCAN_eV": -4.04}], "in_r²SCAN": {"bader_charge_without_and_with_the_hole_e": [-0.53, 0.02], "species'_gain_of_bader_electrons_with_the_hole": 0.88, "correction_for_the_hole's_images_already_included_eV": -0.09}}, {"line": "Cl 2p3/2", "atom": "Cl4", "which_is": "Cl in WCl5, bonded to W", "atoms_like_it_with_itself": 1, "bond_lengths_ang": {"W": [2.3]}, "height_over_the_clean_face's_outermost_heavy_atom_ang": 2.4, "binding_energy_eV": {"r²SCAN": 197.99, "RPBE": 198.13, "PBEsol": 198.21}, "shifts": [{"from": "free HCl's Cl bonded to H", "eV": {"r²SCAN": -4.11, "RPBE": -4.2, "PBEsol": -3.98}, "initial-state_part_in_r²SCAN_eV": 0.18, "final-state_part_in_r²SCAN_eV": -4.29}], "in_r²SCAN": {"bader_charge_without_and_with_the_hole_e": [-0.51, 0.01], "species'_gain_of_bader_electrons_with_the_hole": 0.7, "correction_for_the_hole's_images_already_included_eV": -0.01}}, {"line": "Si 2p3/2", "atom": "Si5", "which_is": "surface Si bonded to 3 Co and 2 Si, and to Cl and W of the species", "atoms_like_it_with_itself": 2, "bond_lengths_ang": {"Co": [2.24, 2.24, 2.29], "Si": [2.58, 2.59], "species Cl": [2.27], "species W": [2.87]}, "height_over_the_clean_face's_outermost_heavy_atom_ang": 0.0, "binding_energy_eV": {"r²SCAN": 99.59, "RPBE": 99.66, "PBEsol": 99.75}, "shifts": [{"from": "the substrate's own line", "eV": {"r²SCAN": 0.2, "RPBE": 0.16, "PBEsol": 0.17}, "initial-state_part_in_r²SCAN_eV": 0.29, "final-state_part_in_r²SCAN_eV": -0.09}], "in_r²SCAN": {"bader_charge_without_and_with_the_hole_e": [0.83, -0.09], "correction_for_the_hole's_images_already_included_eV": 0.0}}, {"line": "Co 2p3/2", "atom": "Co6", "which_is": "surface Co bonded to 7 Si, and to W of the species", "atoms_like_it_with_itself": 1, "bond_lengths_ang": {"Si": "2.24 to 2.47", "species W": [2.44]}, "height_over_the_clean_face's_outermost_heavy_atom_ang": -0.4, "binding_energy_eV": {"r²SCAN": 778.83, "RPBE": 778.88, "PBEsol": 778.86}, "shifts": [{"from": "the substrate's own line", "eV": {"r²SCAN": 0.29, "RPBE": 0.27, "PBEsol": 0.27}, "initial-state_part_in_r²SCAN_eV": 0.51, "final-state_part_in_r²SCAN_eV": -0.22}], "in_r²SCAN": {"bader_charge_without_and_with_the_hole_e": [-1.13, -0.84], "correction_for_the_hole's_images_already_included_eV": 0.0}}, {"line": "Si 2p3/2", "atom": "Si7", "which_is": "surface Si bonded to 3 Co and 3 Si, and to Cl of the species", "atoms_like_it_with_itself": 1, "bond_lengths_ang": {"Co": [2.27, 2.27, 2.29], "Si": [2.56, 2.56, 2.6], "species Cl": [2.16]}, "height_over_the_clean_face's_outermost_heavy_atom_ang": 0.0, "binding_energy_eV": {"r²SCAN": 99.75, "RPBE": 99.81, "PBEsol": 99.89}, "shifts": [{"from": "the substrate's own line", "eV": {"r²SCAN": 0.36, "RPBE": 0.31, "PBEsol": 0.31}, "initial-state_part_in_r²SCAN_eV": 0.38, "final-state_part_in_r²SCAN_eV": -0.02}], "in_r²SCAN": {"bader_charge_without_and_with_the_hole_e": [0.95, 0.01], "correction_for_the_hole's_images_already_included_eV": 0.0}}], "agreement_of_the_functionals": {"shifts_whose_sign_they_agree_on": 7, "shifts_whose_sign_they_disagree_on": 0, "their_mean_span": "0.18 eV, or 6% of the shifts' mean size"}, "clean_face's_top_atoms'_binding_energies_in_r²SCAN_eV": ["Si bonded to 3 Co and 3 Si, 0.0 Å deep: 98.54", "Co bonded to 7 Si, 0.7 Å deep: 778.24", "Si bonded to 4 Co and 3 Si, 1.4 Å deep: 99.23", "Si bonded to 4 Co, 2.9 Å deep: 99.33"], "structure": {"about": "In Å, with z along the outward normal. The atoms with lines are numbered, and the rest of the species and the slab's nearest atoms follow.", "cell_ang": [[11.259, 0.0, 0.0], [-5.629, 9.75, 0.0], [0.0, 0.0, 22.0]], "atoms": ["W1 0.00 0.00 0.00", "Cl2 1.34 -2.05 0.15", "Cl3 -0.38 -0.22 2.32", "Cl4 1.97 1.13 0.39", "Si5 1.60 -1.32 -1.99", "Co6 -0.28 -0.17 -2.41", "Si7 -2.23 -1.29 -2.01", "Cl -2.23 -1.28 0.15", "Cl -1.10 2.19 0.14", "Co 3.41 -0.22 -2.74", "Si -0.34 2.04 -1.99", "Co -4.07 -0.20 -2.76", "Co -2.21 -3.43 -2.76", "Co 1.52 -3.46 -2.79", "Si -2.16 0.86 -3.39", "Si -0.33 -2.31 -3.39", "Si 1.55 0.89 -3.47", "Si -0.33 -0.19 -4.88", "Si 3.43 -2.38 -3.46", "Si -4.11 -2.38 -3.44", "Si 3.38 1.95 -2.06", "Co -2.23 3.03 -2.79"]}, "run_times": ["the ground state of a slab in VASP, in PBEsol and then RPBE and then r²SCAN (87 atoms): 4,621 s on 16 vCPUs (AMD EPYC).", "the ground state of a slab in VASP, in r²SCAN and then RPBE and then PBEsol (87 atoms): 2,356 s on 16 vCPUs (AMD EPYC).", "a core hole of a slab in VASP, in PBEsol and then RPBE and then r²SCAN, 7 runs (87 atoms): 2,959 to 12,009 s each on 16 vCPUs (AMD EPYC, Intel Xeon).", "a core hole of a slab in VASP, in r²SCAN and then RPBE and then PBEsol (87 atoms): 5,460 s on 16 vCPUs (Intel Xeon)."]}